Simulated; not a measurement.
{"formula": "K3AuI", "space_group": "P2_1/m", "property": "Bader charges", "method": {"name": "r²SCAN+rVV10, with Bader's analysis of the density", "program": "our DFT code", "known_error": "In our tests on over 100 crystals, our DFT code's and VASP's mean charges of an element differed by 0.01 e in the median, and by about 0.3 e at most, in perchlorates, where our DFT code's match a calculation with all the electrons."}, "notes": ["Sites are numbered by element in the order of the structure's list, and are given only where an element's atoms differ by 0.05 e or more.", "A Bader charge is not an oxidation state: in a salt it's usually smaller, and in an alloy it also counts how the atoms share the space.", "Our own script averages the atoms' charges, and gives any maximum of the density on a bond between two like atoms of a non-metal or metalloid to those atoms.", "Electrons between the atoms, as in an electride, count as an atom's unless the density has a maximum there.", "The values leave out spin–orbit coupling."], "structure": {"cell": {"a": 9.599, "b": 4.64, "c": 9.392, "beta": 103.54}, "sites": [["K", "2e", 0.0745, 0.25, 0.228], ["K", "2e", 0.5758, 0.25, 0.8097], ["K", "2e", 0.7494, 0.25, 0.401], ["Au", "2e", 0.4192, 0.25, 0.4412], ["I", "2e", 0.2273, 0.25, 0.9162]], "relaxed_in": "r²SCAN+rVV10", "starting_structure": "a calculated one from the Alexandria database"}, "values": {"mean_charges_e": {"K": 0.65, "Au": -1.02, "I": -0.93}, "charges_of_unlike_sites_e": {"K1": 0.7, "K2": 0.76, "K3": 0.48}, "mean_basin_volumes_Å3": {"K": 30.6, "Au": 44.4, "I": 67.1}}, "ground_state": {"method": "r²SCAN+rVV10", "program": "our DFT code", "energy_above_hull_meV_per_atom": 66, "magnetic_order": "none"}, "run_times": {"this_property": ["Our DFT code, r²SCAN+rVV10 single point with Bader charges (10 atoms, 240 k-points): 24 s on 16 vCPUs (Intel Xeon)."]}}